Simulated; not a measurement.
{"formula": "TaN", "space_group": "P-6m2", "property": "electron–phonon coupling and superconductivity", "method": {"name": "An attempt at harmonic phonons and their coupling to the electrons by linear response in PBEsol, with spin–orbit coupling, and then at the isotropic Eliashberg equations, with an assumed μ* of 0.13, the conventional value (arXiv:cond-mat/9604124), which we take at the phonons' root mean square energy", "program": "dft"}, "notes": ["The second relaxation has no spin–orbit coupling.", "It's in PBEsol since the DFT code's linear response in r²SCAN doesn't take spin–orbit coupling.", "The remaining notes are on the crystal's structure and ground state.", "A real form can lie above another if it is made at high pressure or temperature. DFT can also misrank two forms, as r²SCAN puts rutile above anatase, and hcp Co above bcc."], "caution": "Some of these results are doubtful; see the notes after them.", "values": {"electron_phonon_coupling_lambda": null, "superconducting_temperature_K": null}, "structure": {"cell": {"a": 2.936, "c": 2.885}, "sites": [["Ta", "1a", 0, 0, 0], ["N", "1d", "1/3", "2/3", 0.5]], "relaxed_in": "r²SCAN", "starting_structure": "a measured one from the Crystallography Open Database"}, "ground_state": {"method": "r²SCAN", "program": "dft", "energy_above_hull_meV_per_atom": 22, "magnetic_order": "none"}, "notes_on_the_results": {"notes": ["No value is given. It is a semimetal or a poor metal, with a plasma energy of 0.6 eV in PBEsol, whose few carriers depend too much on the functional and the mesh.", "The run's numbers follow all the same. They may be far off.", "The DFT code relaxed the crystal again in PBEsol, where its volume is 1.3% smaller. Linear response gave its harmonic phonons and their coupling to the electrons, with spin–orbit coupling, on a mesh that stands for a supercell 12 Å wide. The electrons' smearing of 0.4 eV, with which the phonons were calculated, can hide a weak charge-density wave.", "Coupling: λ = 0.03, with 0.04 states per eV per atom at PBEsol's Fermi level. The phonons that couple have a logarithmic mean of 14.4 meV and a root mean square of 37.8 meV, so λ⟨ω²⟩ = 45 meV². That product goes inversely as the mass of the atoms that move, so it weighs light atoms most, and compares the strength of scattering only between crystals of like masses. The highest phonon is 79.2 meV.", "Phonons under 10.4 meV give half of λ. By wavevector, the 1% of the zone that couples most strongly gives half. The three lowest of the 6 branches give 71%. By the atoms that move, Ta gives 0.02 and N gives 0.01.", "Transition: the isotropic Eliashberg equations give none down to 0.1 K with an assumed repulsion of μ* = 0.13, or even 0.10.", "The coupling makes the electrons 1 + λ = 1.03 times as heavy, and with that their heat capacity over the temperature is γ = 0.18 mJ/(mol K²) per formula unit. The bands alone give a plasma energy of E = 0.6 eV and a Fermi speed of v = 0.20 × 10⁶ m/s, in the mean over directions. With no isotropic transition, no gap, penetration depth or coherence length is given.", "With an eighth of the points on the mesh for the Fermi surface, λ comes out 2% higher. The density of states on the mesh for the Fermi surface is 81% above the converged one, so λ is probably about as much too high. The phonons' own mesh wasn't refined. The phonons were calculated directly at only some of the wavevectors that would double the primitive cell, so an instability there could be missed. They are only interpolated at q = (0, 0, 0.5) and q = (0.5, 0, 0.5) in the reciprocal axes of the cell that is given.", "The remaining notes are on the crystal's structure and ground state.", "The crystal lies 22 meV per atom above another structure of this formula, a measured one (COD 2106407) in space group P-62m."], "on_the_method": {"known_error": "In our tests on 11 heavy superconductors it gave 0.4 to 3.4 times the measured transition temperatures, and typically 0.8 times. Those runs had passed the checks that this one failed."}}, "run_times": {"this_property": ["PBEsol single point (2 atoms, 8×8×8 k-mesh): 3 s on 4 vCPUs (AMD EPYC).", "PBEsol relaxation, 2 runs (2 atoms): 7 s (17×17×17 k-mesh, 5 steps) and 10 s (23×23×23 k-mesh, 4 steps) on 4 vCPUs (AMD EPYC).", "PBEsol+SOC DFPT electron–phonon coupling with its ground state, Boltzmann resistivity and Eliashberg equations (2 atoms, 2,160 k-points, 80-point q-mesh, 80,000-point fine k- and q-mesh): 4.5 min on 60 vCPUs (AMD EPYC).", "Together these used 4.5 vCPU-hours."]}}